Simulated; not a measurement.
{"formula": "YScPd", "space_group": "Pnma", "property": "electron–phonon coupling and superconductivity", "method": {"name": "Harmonic phonons and their coupling to the electrons by linear response in r²SCAN, without spin–orbit coupling, and then the isotropic Eliashberg equations, with an assumed μ* of 0.13, the conventional value (arXiv:cond-mat/9604124), which we take at the phonons' root mean square energy", "program": "our DFT code", "known_error": "In our tests on 39 superconductors it gave 0.3 to 5.5 times the measured transition temperature, and typically 1.3 times, on 20 its λ was typically 1.5 times the value inferred from experiment, and a few metals that hardly superconduct, or don't, got transitions of up to 12 K."}, "notes": ["The mesh of phonons stands for a supercell 13 Å wide. The electrons' smearing of 0.4 eV, with which the phonons were calculated, can hide a weak charge-density wave. For the sums over the Fermi surface, the phonons and their coupling were interpolated onto a much denser mesh.", "With an eighth of the points on the mesh for the Fermi surface, λ comes out within 1%, and the transition within 0.1 K. The full mesh's density of states is within 3% of the converged one. The phonons' own mesh wasn't refined. At q = (0, 0, 0.5), q = (0, 0.5, 0.5), q = (0.5, 0, 0.5) and q = (0.5, 0.5, 0.5) in the reciprocal axes of the cell that is given, where a distortion would double the primitive cell, the phonons are merely interpolated, so an instability there could be missed.", "Our own script gets the gap at 0 K, which is Δ and not 2Δ, from the isotropic transition by Mitrović's fit, the coherence length from that gap, and the penetration depth from λ and the plasma energy, as means over directions for a crystal without defects."], "caution": "Some of these results are doubtful; see the notes after them.", "structure": {"cell": {"a": 6.956, "b": 4.712, "c": 8.386}, "sites": [["Y", "4c", 0.0207, 0.25, 0.1762], ["Sc", "4c", 0.1387, 0.25, 0.5765], ["Pd", "4c", 0.2568, 0.25, 0.903]], "relaxed_in": "r²SCAN", "starting_structure": "a guess, made by putting other elements into another crystal's structure, and relaxing or resizing it with learned potentials"}, "values": {"electron_phonon_coupling_lambda": 0.46, "lambda_by_the_element_that_moves": {"Y": 0.15, "Sc": 0.12, "Pd": 0.19}, "three_lowest_branches_share_of_lambda_percent": 24, "most_strongly_coupled_share_of_the_zone_that_gives_half_of_lambda_percent": 43, "superconducting_temperature_K": 0.49, "superconducting_temperature_at_other_mu_star_K": {"0.10": 0.95, "0.16": 0.22}, "superconducting_temperature_anisotropic_K": 0.49, "superconducting_temperature_by_mcmillans_formula_K": 0.59, "superconducting_temperature_by_allen_and_dynes_formula_K": 0.6, "superconducting_gap_meV": 0.075, "london_penetration_depth_nm": 110, "coherence_length_nm": 400, "sommerfeld_coefficient_with_phonon_enhancement_mJ_per_K2_per_mol_of_formula_units": 10, "states_of_both_spins_at_fermi_level_per_eV_per_atom": 0.99, "plasma_energy_eV": 2.2, "root_mean_square_fermi_speed_1e6_m_per_s": 0.21, "coupling_weighted_logarithmic_mean_phonon_energy_meV": 11, "coupling_weighted_root_mean_square_phonon_energy_meV": 15, "lambda_times_mean_square_phonon_energy_meV2": 98, "phonon_energy_below_which_half_of_lambda_lies_meV": 11, "highest_phonon_energy_meV": 28}, "ground_state": {"method": "r²SCAN", "program": "our DFT code", "energy_above_hull_meV_per_atom": 0, "magnetic_order": "none"}, "notes_on_the_results": {"notes": ["The density of states is averaged over much less than 0.1 eV, and a mean over that range differs from it.", "The anisotropic transition temperature is from equations that let the gap vary over the Fermi surface, and follow the density of states away from the Fermi level. At a quarter of that temperature, the middle 90% of the states at the Fermi level have gaps of 0.066 to 0.082 meV, a spread of 21% of their mean. With a transition under 1 K, that spread is unsure, and isn't among the values.", "The remaining notes are on the crystal's structure and ground state.", "An estimate puts this formula's other structure higher. It rests on a stored DFT result in VASP's r²SCAN, shifted by a fit to the scale of our DFT code's r²SCAN. Only the shift depends on a structure that a learned potential relaxed."]}, "run_times": {"this_property": ["Our DFT code, r²SCAN single point (12 atoms, 54 k-points): 20 s on 4 vCPUs (Intel Xeon).", "Our DFT code, r²SCAN single point (12 atoms, 320 k-points): 15 s on 16 vCPUs (Intel Xeon).", "Our DFT code, r²SCAN relaxation (12 atoms, 144 k-points, 2 steps): 13 s on 16 vCPUs (Intel Xeon).", "Our DFT code, r²SCAN DFPT electron–phonon coupling with its ground state, Boltzmann resistivity and Eliashberg equations (12 atoms, 216 k-points, 8-point q-mesh, 4,096-point fine k- and q-mesh): 77 min on 60 vCPUs (Intel Xeon).", "Together these used 77 vCPU-hours."]}}